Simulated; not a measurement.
{"formula": "SrLa8Co4", "space_group": "I4/m", "property": "optical response and colour of a metal", "method": {"name": "r²SCAN", "program": "dft", "known_error": "In our tests on 21 metals, its reflectance near 633 nm missed the measured one by 4 percentage points in the median, but by 19 to 28 in copper, TiN and AuAl₂, and in an earlier test by 38 in VN."}, "notes": ["The spectrum is that of independent particles, without local fields or spin–orbit coupling. The free electrons' damping isn't calculated, but taken as 0.1 eV. The transitions between bands are smeared by 0.1 eV, and their lifetimes, which would smooth peaks and dips, are left out.", "A reflectance is a flat surface's at normal incidence, and the colour is that of its mirror reflection in daylight. They and ε are means over polarisations. The film is free-standing and has that mean ε, and the sunlight is AM1.5G. The sphere is far smaller than the wavelength, and a value for a range is a mean over photon energy.", "r²SCAN misplaces the f levels of La, so the transitions from or to them are unreliable.", "The lowest plasmon is taken as the first energy at which ε₁ rises through zero with an ε₂ under 2, or under 5 if that zero is sharp. The strongest peak of energy loss can lie far higher. Over 8 eV ε₁ often grazes zero, so the plasmon can be many eV wide, and another zero could have counted. Its energy hasn't been tested against measurement.", "The remaining notes are on the crystal's structure and ground state.", "r²SCAN puts the magnetic metals Cr, Fe and Co too low in energy beside many of their compounds, so one that has been made can seem unstable, most of all where that element is among its competing phases."], "values": {"unscreened_plasma_energy_of_free_electrons_eV": 2.22, "least_unscreened_plasma_energy_over_polarisations_eV": 1.91, "polarisation_of_plasmon_and_onset": "along c", "lowest_plasmon_eV": 9.54, "interband_onset_eV": null, "reflectance_percent": {"450 nm": 55, "550 nm": 56, "633 nm": 57, "650 nm": 58}, "permittivity_at_633_nm": {"ε1": -3.7, "ε2": 21}, "interband_ε2": {"0.5 eV": 68, "0.75 eV": 52, "1 eV": 40, "1.25 eV": 29, "1.5 eV": 23, "2 eV": 20, "3 eV": 13, "5 eV": 3.7}, "plasmonic_quality_−ε1/ε2_at_633_nm": 0.18, "colour_CIELAB": {"L*": 80, "a*": 1, "b*": 1, "C*": 1}, "sunlight_absorbed_by_an_opaque_piece_percent": 40, "daylight_through_a_10_nm_film_percent": 24, "width_of_hyperbolic_range_eV": 0.0, "absorption_of_a_small_sphere_in_water_um2_per_um3": {"400 to 700 nm": 17, "700 to 1350 nm": 5.3}, "mean_interband_ε2_from_800_to_2500_nm": 40}, "structure": {"cell": {"a": 13.932, "c": 4.272}, "sites": [["Sr", "2a", 0, 0, 0], ["La", "8h", 0.0423, 0.3361, 0], ["La", "8h", 0.3003, 0.349, 0], ["Co", "8h", 0.1476, 0.6702, 0]], "relaxed_in": "r²SCAN", "starting_structure": "a calculated one from the Alexandria database"}, "ground_state": {"method": "r²SCAN", "program": "dft", "energy_above_hull_meV_per_atom": 86, "magnetic_order": "none"}, "notes_on_the_results": {"notes": ["The free electrons' plasma energy is 2.22 eV (1.9 across c and 2.7 along c). The plasmon is given for light polarised along c, where the crystal conducts best. With the transitions between bands, the lowest plasmon lies at 9.54 eV, where that polarisation's ε₁ rises through zero and ε₂, with the free electrons' part, is 1.0.", "For light polarised along c, the ε₂ of the transitions between bands is already over 1 at 0.3 eV, the lowest energy that is looked at, so no onset is given. A clear window, in which it stays under 1 just above the plasmon, is looked for only where the plasmon lies under 5 eV.", "At 633 nm, depending on the polarisation, it reflects 60% across c and 52% along c, a contrast of 8 points.", "The absorption of a small sphere of it in water has no strong, clear peak between 0.5 and 5 eV, but rises to 138 μm² per μm³ by 5 eV. The sphere's plasmon needs ε₁ near −3.5 and a small ε₂.", "From 0.43 eV to 1.20 eV, ε₁ is negative for one polarisation and positive for another, and that is the widest of several such stretches. But to count as hyperbolic it has to be larger in size than ε₂ in both, and no such range is 0.05 eV wide. Within that stretch it comes nearest at 0.52 eV, where ε is 6.5 + 63i across c and −11 + 86i along c."]}, "run_times": {"this_property": ["r²SCAN single point with independent-particle optics (13 atoms, 160 k-points, 80-point k-mesh for the optics, 317 bands, k·p interpolation between the k-points): 3.8 min on 4 vCPUs (AMD EPYC)."]}}